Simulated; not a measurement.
{"formula": "TiSi2", "space_group": "P6_222", "property": "thermal expansion", "method": {"name": "the quasi-harmonic approximation to first order (Grüneisen's relation), by finite displacements in r²SCAN", "program": "The DFT code for the forces and stresses, with our own scripts for the phonons and their sums", "known_error": "In our test of r²SCAN on 24 metals, mostly elements, the mean coefficient near 300 K was typically 10% from the measured one, and nine in ten were within 27%, while along an axis r²SCAN and PBEsol differed by up to 7 × 10⁻⁶/K in seven metals, and by 17 in a layered one."}, "notes": ["The phonons are frozen waves at 2 special wavevectors, in supercells of up to 18 atoms, with the crystal pulled and pushed by up to 0.8%.", "The modes and the stiffness are kept as at 0 K, so above 300 K a real crystal's coefficient usually rises further than these do.", "The full quasi-harmonic approximation, which lets the crystal soften as it swells and here, as a simplification, takes each frequency as a straight line in the strain, is no surer than the first order.", "In our test, a finer set of wavevectors typically moved the Grüneisen parameter of a group of modes by under 0.1, but by up to 0.4, and its mean frequency by up to 6%.", "The listed modes are at the volume of 0 K, and their Grüneisen parameters are for pressure from all sides. A single mode's is less sure than a group's, above all at a low frequency.", "In a metal the axes are much less sure than their mean.", "Left out are defects, melting and other changes of phase, and any anharmonicity beyond the modes' shift with strain.", "A mean coefficient is over the directions, and at one temperature unless a range is named. The bulk moduli are Reuss's bound. Those at 0 and 300 K are the static lattice's at those temperatures' volumes, so they have only the softening that comes from swelling. The modes are grouped by frequency, and their Grüneisen parameters are weighted by heat capacity. Those, the thermal pressures and any compliances are at the volume of 0 K with zero-point motion, and the mean coefficient is the thermal pressure over three times the modulus there."], "values": {"mean_linear_expansion_at_300_K_1e-6_per_K": 9.6, "expansion_by_axis_at_300_K_1e-6_per_K": {"a": 10.1, "b": 10.1, "c": 8.4}, "thermal_pressure_by_axis_at_300_K_MPa_per_K": {"a": 4.2, "b": 4.2, "c": 4.2}, "compliances_at_0_K_per_TPa": {"S11 + S12": 2.68, "S13": -0.25, "S33": 2.47}, "mean_linear_expansion_by_temperature_1e-6_per_K": {"100 K": 3.6, "200 K": 8.0, "300 K": 9.6, "400 K": 10.2, "500 K": 10.6, "700 K": 10.9, "1000 K": 11.1, "1300 K": 11.2}, "mean_linear_expansion_from_300_to_1000_K_1e-6_per_K": 10.7, "fully_quasi_harmonic_expansion_at_300_K_1e-6_per_K": 10.0, "electrons_part_of_expansion_1e-6_per_K": 0.1, "mean_gruneisen_parameter_at_300_K": 1.63, "mean_frequency_by_third_of_the_modes_cm-1": {"lowest": 199, "middle": 268, "highest": 349}, "gruneisen_parameter_by_third_of_the_modes": {"lowest": 1.4, "middle": 1.7, "highest": 1.8}, "part_of_mean_expansion_by_third_of_the_modes_1e-6_per_K": {"lowest": 2.9, "middle": 3.4, "highest": 3.2}, "thermal_pressure_at_300_K_MPa_per_K": 4.2, "zero_point_swelling_percent_of_volume": 0.66, "volume_at_300_K_Å3_per_atom": 14.14, "density_at_300_K_g_per_cm3": 4.07, "static_bulk_modulus_GPa": 150, "bulk_modulus_at_0_K_GPa": 146, "bulk_modulus_at_300_K_GPa": 144, "heat_capacity_at_constant_pressure_at_300_K_J_per_K_mol_atoms": 22.1, "specific_heat_at_300_K_J_per_g_K": 0.638, "electrons_part_of_heat_capacity_J_per_K_mol_atoms": 0.3, "calculated_wavevectors": [{"at": "A", "percent_of_zone": 25.0, "modes_as_cm-1_and_gruneisen_parameter": [[101, 0.1], [102, 0.1], [102, 0.1], [155, 1.4], [205, 1.19], [224, 1.65], [224, 1.65], [226, 1.11], [234, 1.37], [234, 1.37], [245, 2.51], [263, 2.07], [263, 2.07], [271, 1.82], [271, 1.82], [295, 2.02], [295, 2.02], [297, 1.7], [319, 1.71], [319, 1.71], [328, 2.14], [336, 1.72], [336, 1.72], [352, 1.68], [352, 1.68], [367, 1.81], [421, 1.72]]}, {"at": "L", "percent_of_zone": 75.0, "modes_as_cm-1_and_gruneisen_parameter": [[178, 1.65], [189, 1.31], [198, 1.55], [201, 1.79], [208, 1.67], [219, 1.4], [219, 1.23], [223, 1.65], [224, 1.71], [237, 1.89], [239, 1.59], [254, 1.35], [256, 1.62], [275, 1.63], [275, 1.9], [280, 1.52], [283, 1.84], [304, 1.8], [310, 1.82], [313, 2.05], [319, 1.99], [343, 1.72], [357, 1.66], [363, 1.85], [367, 1.89], [388, 1.7], [389, 1.7]]}]}, "measured": ["Measured on TiSi2 (Fddd): bulk modulus 148.9 GPa (single crystal, Hill average of Nakamura's measured elastic constants).", "Measured on TiSi2 (Fddd): density 4.07 g/cm³.", "Measured on TiSi2 (Fddd): density 4.043 g/cm³.", "Measured on TiSi2 (orthorhombic, pseudo-tetragonal): density 3.85 g/cm³ (X-ray density).", "Measured on TiSi2 (Fddd): heat capacity 65.49 J/(mol K) (298 K).", "Measured on TiSi2 (Fddd): heat capacity 65.5 J/(mol K) (298.15 K).", "Measured on TiSi2 (Fddd): heat capacity 65.49 J/(mol K), or 21.83 J/(K·mol of atoms) (298 K).", "Measured on TiSi2 (Fddd): linear thermal expansion coefficient 12.5 10⁻⁶/K.", "Measured on TiSi2 (orthorhombic, Fddd): linear thermal expansion coefficient 10.4 10⁻⁶/K.", "Measured on TiSi2 (Fddd): linear thermal expansion coefficient 10.5 10⁻⁶/K (mean coefficient).", "Measured on TiSi2 (ε): linear thermal expansion coefficient 10.5 10⁻⁶/K (293 to 1343 K).", "Measured on TiSi2 (Fddd): volume 14.14 Å³/atom (diffraction)."], "structure": {"cell": {"a": 4.708, "c": 6.555}, "sites": [["Ti", "3c", 0.5, 0, 0], ["Si", "6i", 0.1615, 0.323, 0]], "relaxed_in": "r²SCAN", "starting_structure": "a calculated one from the Materials Cloud three-dimensional crystals database, as copied in the data set Massive Atomic Diversity"}, "ground_state": {"method": "r²SCAN", "program": "dft", "energy_above_hull_meV_per_atom": 38, "magnetic_order": "none"}, "notes_on_the_results": {"notes": ["The wavevectors were chosen by the learned potentials PET-OMAD and PET-MAD, which give 11.5 and 11.8 × 10⁻⁶/K for the mean coefficient at 300 K, on structures that the potentials relaxed and DFT didn't. In our tests such a set typically missed a denser one's mean coefficient by 1%, and one time in ten by 4%, and an axis by three times as much.", "No mode at these wavevectors has a negative Grüneisen parameter.", "In DFT the crystal has no imaginary mode at the wavevectors that were calculated for these numbers, near the volume that zero-point motion gives it. The electrons are smeared by 0.25 eV, which can hide an instability that comes from states near the Fermi level. The crystal is stable throughout the zone in the learned potentials PET-OMAD, PET-MAD and PET-OMat, on structures that the potentials relaxed and DFT didn't.", "A separate calculation of its harmonic spectrum, by frozen waves, found no imaginary mode at its own wavevectors.", "The remaining notes are on the crystal's structure and ground state.", "The crystal lies 38 meV per atom above another structure of this formula, one from the Materials Project in space group Cmcm.", "Another structure of this formula, a measured one (COD 1532210) in space group Fddd, lies 15 meV per atom below the crystal."]}, "run_times": {"this_property": ["The learned potential PET-OMAD, relaxation, and quasi-harmonic phonons in supercells (9-atom unit cell): 2.0 min on 4 vCPUs (AMD EPYC).", "The learned potential PET-MAD, relaxation, and quasi-harmonic phonons in supercells (9-atom unit cell): 3.5 min on 4 vCPUs (AMD EPYC).", "The learned potential PET-OMat, relaxation, and quasi-harmonic phonons in supercells (9-atom unit cell): 1.8 min on 4 vCPUs (AMD EPYC).", "r²SCAN single point, 12 runs (9 atoms, 567 k-points): 16 to 28 s each on 4 vCPUs (Intel Xeon), summing to 4.2 min.", "r²SCAN single point, 44 runs (18 atoms): from 7 s to 31 s (both of those: 96 k-points) on 16 vCPUs, summing to 12 min.", "Together these used 4.0 vCPU-hours."]}}